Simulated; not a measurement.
{"formula": "ZnMoO4", "space_group": "C2/c", "property": "band gap", "method": {"name": "HSE06, without phonons or spin–orbit coupling, but for the values that name the coupling", "program": "dft"}, "notes": ["HSE06's band edges were sought on its k-mesh, at points where the ground state's bands lie at or near their edges, and where its own levels pointed to a narrower gap. So a place that symmetry doesn't fix is usually taken from those bands, and is only rough.", "Coordinates of k are in the reciprocal axes of the conventional cell."], "caution": "The crystal's structure or ground state is in some doubt; see the notes after the results.", "structure": {"cell": {"a": 6.372, "b": 12.316, "c": 4.742, "beta": 131.13}, "sites": [["Zn", "4e", 0, 0.1084, 0.25], ["Mo", "4e", 0, 0.5959, 0.25], ["O", "8f", 0.2309, 0.4558, 0.2437], ["O", "8f", 0.2248, 0.3205, 0.7548]], "relaxed_in": "r²SCAN+rVV10", "starting_structure": "a calculated one from the Alexandria database"}, "values": {"band_gap_eV": 4.08, "gap_type": "indirect", "valence_top_at": "near k = (0.57, 0.98, −0.38)", "conduction_bottom_at": "Γ", "least_direct_gap_eV": 4.22, "least_direct_gap_at": "Γ", "band_gap_with_spin_orbit_eV": 4.08}, "measured": ["Measured on ZnMoO4 (wolframite, P2/c): band gap 3.22 eV.", "Measured on ZnMoO4 (P2/c): band gap 3.17 eV (powder, diffuse reflectance)."], "ground_state": {"method": "r²SCAN+rVV10", "program": "dft", "energy_above_hull_meV_per_atom": 49, "band_gap_eV": 2.96, "magnetic_order": "none"}, "notes_on_the_results": {"notes": ["Spin–orbit coupling doesn't change the gap in r²SCAN on this structure, and so is taken not to change HSE06's.", "The remaining notes are on the crystal's structure and ground state.", "The crystal lies 49 meV per atom above another structure of this formula, one from the Materials Project in space group P2/c.", "Another structure of this formula, a measured one (COD 1528282) in space group P-1, lies 12 meV per atom below the crystal."], "on_the_method": {"known_error": "In our tests on 35 oxides of early transition metals to which it gave over 4 eV, HSE06's gap was always wider than the measured one, mostly an edge of absorption, by 1.0 eV on average."}}, "run_times": {"this_property": ["HSE06 single point with band energies (12 atoms, 75 k-points, bands at 6 k-points): 23 s on 16 vCPUs (AMD EPYC).", "r²SCAN single point, 2 runs (12 atoms): 7 s (75 k-points) and 13 s (252 k-points) on 4 vCPUs (AMD EPYC).", "r²SCAN single point with band energies (12 atoms, 75 k-points, bands at 142 k-points): 6 s on 16 vCPUs (AMD EPYC).", "r²SCAN single point with band energies, 2 runs (12 atoms, 75 k-points): 7 s (bands at 15 k-points) and 8 s (bands at 20 k-points) on 4 vCPUs (AMD EPYC).", "r²SCAN+SOC single point with band energies (12 atoms, 75 k-points, with a search for the band edges over many further k-points): 14 s on 16 vCPUs (AMD EPYC).", "Together these used 14 vCPU-minutes.", "Of these, the runs added for a study of the band edges with spin–orbit coupling (methods run: r²SCAN, r²SCAN+SOC) used 7.7 vCPU-minutes.", "A calculation may also rest on runs that weren't added for it."]}}